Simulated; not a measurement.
{"formula": "Li2Ag2MgCl6", "space_group": "C2/m", "property": "relaxed structure and formation energy", "method": {"name": "r²SCAN", "program": "dft", "known_error": "On oxides and halides in our tests, it missed measured formation enthalpies by 0.07 eV per atom and volumes by 1% on average. Its competing phases and elements may have used any of our builds. Put on one zero, their energies agreed within 0.13 meV per atom in nine of ten, but about one magnetic run in fifty ended in another state."}, "notes": ["The hull is built from a list of measured and predicted phases of these elements, in the same method. Most of those were relaxed by a learned potential and then loosely by DFT, which in a few left the potential's cell as it was.", "In our tests the cohesive energies of 22 transition metals missed by 0.4 eV per atom on average, and a compound carries its elements' errors in proportion.", "A label such as Cl1 counts that element's sites, in the structure's order.", "The formation energy is relative to bcc Li, fcc Ag, hcp Mg and Cl₂ molecules.", "Our list of phases has no other structure of this formula, so none was compared.", "r²SCAN puts Cu's and Ag's filled d levels too high, so such a compound's gap is typically 1 to 2 eV too narrow, and can close."], "values": {"formation_energy_eV_per_atom": -1.559, "energy_above_hull_meV_per_atom": 21, "cohesive_energy_eV_per_atom": 3.23, "band_gap_eV": 3.55, "gap_is_direct": false, "least_direct_gap_eV": 3.86, "density_g_per_cm3": 3.43, "volume_Å3_per_atom": 20.56, "magnetic_order": "none", "dimensions_of_bonding": 3, "is_polar": false, "nearest_neighbours_Å": {"Mg–Cl": 2.49, "Li–Cl": 2.54, "Ag–Cl": 2.71}, "neighbours": {"Li": "6 Cl (2 at 2.54, 2 at 2.58 and 2 at 2.62 Å) [LiCl₆ octahedron, angles 85 to 94°]", "Ag": "6 Cl (2 at 2.71, 2 at 2.79 and 2 at 2.81 Å) [AgCl₆ octahedron, angles 82 to 98°]", "Mg": "6 Cl (2 at 2.49 and 4 at 2.52 Å) [MgCl₆ octahedron]", "Cl1": "1 Mg at 2.49 Å, 2 Li at 2.58 Å and 2 Ag at 2.79 Å", "Cl2": "1 Mg at 2.52 Å, 2 Li at 2.54 and 2.62 Å and 2 Ag at 2.71 and 2.81 Å"}, "shortest_distances_of_other_pairs_Å": {"Li–Mg": 3.67, "Li–Li": 3.69, "Ag–Ag": 3.7, "Li–Ag": 3.81, "Ag–Mg": 3.82}, "lowest_mixture_of_other_formulas": [{"formula": "Li2MgCl4", "space_group": "Imma", "share_of_atoms": 0.636, "formation_energy_eV_per_atom": -2.116, "structure_is_from": "the Materials Project"}, {"formula": "AgCl", "space_group": "Fm-3m", "share_of_atoms": 0.364, "formation_energy_eV_per_atom": -0.642, "structure_is_from": "the Materials Project"}], "energy_above_that_mixture_meV_per_atom": 21}, "structure": {"cell": {"a": 6.43, "b": 11.056, "c": 6.694, "beta": 108.09}, "sites": [["Li", "4g", 0, 0.3318, 0], ["Ag", "4h", 0, 0.1672, 0.5], ["Mg", "2a", 0, 0, 0], ["Cl", "4i", 0.2531, 0, 0.7839], ["Cl", "8j", 0.2304, 0.1648, 0.2232]], "relaxed_in": "r²SCAN", "before_relaxation": {"source": "a calculated one from the Alexandria database", "space_group": "C2/m", "cell": {"a": 6.536, "b": 11.137, "c": 6.756, "beta": 102.39}, "sites": [["Li", "4g", 0, 0.3334, 0], ["Ag", "4h", 0, 0.1431, 0.5], ["Mg", "2a", 0, 0, 0], ["Cl", "4i", 0.2775, 0, 0.7967], ["Cl", "8j", 0.2014, 0.166, 0.2174]]}}, "notes_on_the_results": {"notes": ["DFT reaches this structure both by itself and after a learned potential has taken the relaxation's first steps. No distortion of lower symmetry was looked for, except any that an order of spins or orbitals brings, so the crystal may be unstable against one.", "Through its 6 Cl, Li shares edges with 3 Li, 4 Ag and 3 Mg, and corners with 4 Ag. Through its 6 Cl, Ag shares edges with 4 Li, 3 Ag and 2 Mg, and corners with 4 Li and 2 Mg. Through its 6 Cl, Mg shares edges with 6 Li and 4 Ag, and corners with 4 Ag.", "No moments survive from a start with parallel spins.", "The band gap is indirect, from the zone-boundary point k = (0, 1, 0) to Γ. The least direct gap lies at Γ. Here k is in the reciprocal axes of the conventional cell."]}, "run_times": {"relaxation_and_ground_state": ["The learned potential PET-MAD, first guess at the structure, which DFT may not use (11 atoms): 10 s on 4 vCPUs (AMD EPYC).", "r²SCAN single point, 3 runs (11 atoms): from 14 s to 16 s (both of those: 36 k-points, spin-polarised) on 4 vCPUs (Intel Xeon), summing to 44 s.", "r²SCAN relaxation, 3 runs (11 atoms): from 7 s (3×3×3 k-mesh, 2 steps) to 15 s (36 k-points, 5 steps) on 4 vCPUs (Intel Xeon), summing to 36 s.", "r²SCAN single point with band energies (11 atoms, 36 k-points, bands at 97 k-points): 9 s on 16 vCPUs (Intel Xeon).", "r²SCAN single point with band energies, 2 runs (11 atoms, 36 k-points): 16 s (bands at 26 k-points) and 20 s (bands at 30 k-points) on 4 vCPUs (Intel Xeon).", "Together these used 11 vCPU-minutes."]}}